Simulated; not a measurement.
{"formula": "MgTiV(PO4)3", "space_group": "Cc", "property": "orbital make-up of the electronic states", "method": {"name": "r²SCAN+U (U = 1.4 eV on Ti and 1 eV on V), with Löwdin's projections of the states", "program": "our DFT code", "known_error": "In our tests on eleven compounds of Cr to Ni, VASP's U, which acts on other orbitals than our DFT code's, gave the d states 1 to 9 points more of the valence edge, in one made the lowest empty state another band's, and moved the d states' centre up by up to 0.4 eV and the anion's p down by up to 0.6 in the five where those were compared, while another choice of orbitals often changes a share by 10 to 60% of itself."}, "notes": ["Our DFT code projects the states on free atoms' orbitals, made orthogonal by Löwdin's method, and our own script averages over energy, so counts and shares are approximate.", "A shell's centre is the mean energy of the middle 80% of its filled states, over all its element's atoms, and its marks are the means around their 10% and 90% points. Its count includes its share of the bonds, so a formally empty shell has one too.", "What a shell has below the lowest energy that is counted, as in the 2s bands of N, O and F, is left out, so its count can be short.", "Energies are from the valence-band top, and states are counted down to −12 eV. A shell may have gaps between its marks, so its centre is a mean and needn't be a level. Weight in a distant band can pull a mark far out, and the centre too.", "The U lowers the filled states of the shell that it acts on and raises the empty ones, so these figures depend on its size.", "The shares of the highest filled and the lowest empty state are means over any states that are degenerate with them. Those within 0.3 eV can differ, since a flatter band nearby can outweigh that state.", "The rest of the states lies in shells that aren't named, such as most elements' outer s, or in no orbital, as between the atoms. Most metals' empty p shells aren't projected on, so their neighbours' counts and shares take in part of that weight.", "The remaining notes are on the crystal's structure and ground state.", "The crystal's structure is within 0.1 Å of space group R3c.", "In our tests on oxides, the gap in r²SCAN with a U missed measured ones by 0.5 eV on average, and was about as often too wide as too narrow.", "r²SCAN+U can choose the wrong magnetic order, or give one to a crystal that really has none.", "With a U, an order of the d orbitals can distort a crystal far more than it really does."], "caution": "The crystal's structure or ground state is in some doubt; see the notes after the results.", "values": {"filled_shells": {"Ti 3d": {"electrons_per_atom": 1.9, "centre_eV": -5.88, "lower_mark_eV": -9.2, "upper_mark_eV": -3.1}, "V 3d": {"electrons_per_atom": 3.1, "centre_eV": -2.52, "lower_mark_eV": -7.6, "upper_mark_eV": -0.1}, "P 3p": {"electrons_per_atom": 1.0, "centre_eV": -7.15, "lower_mark_eV": -8.3, "upper_mark_eV": -4.4}, "O 2p": {"electrons_per_atom": 5.1, "centre_eV": -4.89, "lower_mark_eV": -8.5, "upper_mark_eV": -2.5}}, "shares_within_0.3_eV_of_the_valence_band_top_percent": {"V 3d": 73, "O 2p": 22, "P 3p": 1, "Ti 3d": 1, "the rest": 3}, "shares_within_0.3_eV_of_the_conduction_band_bottom_percent": {"Ti 3d": 76, "O 2p": 13, "V 3d": 6, "P 3p": 2, "the rest": 4}, "shares_of_the_highest_filled_state_percent": {"V 3d": 70, "O 2p": 27, "P 3p": 1, "the rest": 2}, "shares_of_the_lowest_empty_state_percent": {"Ti 3d": 71, "V 3d": 13, "O 2p": 9, "P 3p": 3, "the rest": 4}, "other_spins_edge_below_the_valence_band_top_eV": 1.86, "other_spins_edge_above_the_conduction_band_bottom_eV": 0.06, "top_and_bottom_have_opposite_spins": false}, "structure": {"cell": {"a": 14.526, "b": 8.54, "c": 8.464, "beta": 124.4}, "sites": [["Mg", "4a", 0, 0.2494, 0], ["Ti", "4a", 0.1461, 0.25, 0.8552], ["V", "4a", 0.3608, 0.2481, 0.6413], ["P", "4a", 0.1064, 0.3987, 0.456], ["P", "4a", 0.2522, 0.0446, 0.2459], ["P", "4a", 0.4005, 0.3962, 0.0448], ["O", "4a", 0.0186, 0.3261, 0.26], ["O", "4a", 0.086, 0.4223, 0.9439], ["O", "4a", 0.0961, 0.3426, 0.6192], ["O", "4a", 0.1577, 0.1491, 0.0873], ["O", "4a", 0.1939, 0.0609, 0.813], ["O", "4a", 0.2186, 0.3558, 0.4987], ["O", "4a", 0.2852, 0.3482, 0.0002], ["O", "4a", 0.3057, 0.0547, 0.6715], ["O", "4a", 0.3441, 0.1484, 0.4048], ["O", "4a", 0.4131, 0.3376, 0.8914], ["O", "4a", 0.4185, 0.4253, 0.5595], ["O", "4a", 0.486, 0.3227, 0.2439]], "relaxed_in": "r²SCAN+U (U = 1.4 eV on Ti and 1 eV on V)", "starting_structure": "a calculated one from the Materials Project"}, "ground_state": {"method": "r²SCAN+U", "program": "our DFT code", "energy_above_hull_meV_per_atom": 9, "magnetic_order": "ferromagnetic", "kind_of_order_is_decided_in_this_method": false}, "notes_on_the_results": {"notes": ["The remaining notes are on the crystal's structure and ground state.", "The crystal's relaxation began in space group R3c with 36 atoms in the primitive cell, and didn't keep that symmetry.", "The magnetic order is undecided, since the lowest states are too close to rank with confidence.", "The gap depends on the order: in r²SCAN+U and on the same k-points, another state, with opposed spins and no net moment, has a gap that is 0.09 eV wider.", "The electrons with a U may settle in several states, and this is the lowest that a search found in this cell."]}, "run_times": {"this_property": ["Our DFT code, r²SCAN+U single point with density of states (36 atoms, 4×4×4 k-mesh, 8×8×8 k-mesh for the density of states, spin-polarised): 7.5 min on 16 vCPUs (AMD EPYC)."]}}